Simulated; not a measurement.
{"property": "energy of a planar fault", "host": "SiC", "host_structure": "zinc-blende", "fault": "intrinsic stacking fault on (1 1 1)", "condition": "−3% of normal strain", "series": ["The intrinsic stacking fault on (1 1 1) in zinc-blende SiC, by normal strain"], "definition": "The energy is the excess over the perfect crystal, for each unit of the fault's area. The strain lies along the normal, with the plane's lattice held. Every functional's energy is at r²SCAN's constant normal stress, and counts the work done against that, which is most of the strain's effect, so their agreement on it says little.", "method": "r²SCAN, with plane waves and PAW, in a periodic cell of 40 atoms with no vacuum, and one fault in its 49 Å. The stacking defines the structure, so none was searched for. The atoms and the cell relaxed along the normal, keeping the threefold symmetry. The plane waves faded out smoothly about a cutoff of 390 eV, with Gaussian smearing of 0.01 eV, and energies are taken to zero width. It was relaxed on 9×9×1 k-points, and its energy is on 15×15×1. The DFT code's search for lower electronic states ran on each final structure, and included magnetic ones. HSE06, PBEsol and LDA repeated it as single points on r²SCAN's structures, at 390, 390 and 390 eV. The structures were scaled by 1.000 for PBEsol and 0.994 for LDA, which brings the pure host to that functional's own volume. HSE06 took the coarser mesh, and its energies add r²SCAN's change from that to the finer one. TASK gave band edges alone. There is no spin–orbit coupling, and no vibration or temperature. Neighbours are listed out to 2.30 Å, or to 1.22 times the nearest one's distance if that is more.", "known_errors": "Against measured intrinsic, I2 and single Shockley faults in 20 semiconductors, the median error was 10% (6 mJ/m²) in r²SCAN, 11% in HSE06, 18% in PBEsol and 29% in LDA. r²SCAN missed by a factor of 1.7 to 4.6 in ZnO, where it was low, and in GaN, InN, BeO, ZnS and ZnSe, where it was high. Other stackings' energies weren't checked. Cells half as long again moved 14 faults' energies by 1.2 mJ/m² (0.5%) on average, and at most by 9 (2.5%). The effect of strain or of carriers hasn't been checked against measurements.", "fault_energy_mJ_per_m2": {"r2SCAN": 45.7, "HSE06": 31.2, "PBEsol": 24.5, "LDA": 27.1}, "agreement": "The methods agree on the sign. They span 21.2, or 66% of their mean size.", "band_edges": {"about": "These are one-electron levels of the repeated cell, with no exciton. Each shift is from the perfect crystal's edge, aligned by the atoms' potentials midway between faults, and a narrowing over the gap means that the bands overlap. r²SCAN looked for the edges at the crystal's valleys and along lines of the plane's zone, and the other functionals took its best k-points, which are in the cell's first two reciprocal vectors. A share is a level's within 4 Å of a fault's middle, where 15% of the atoms lie. A level that the fault binds weakly or repels depends on the faults' spacing, and on the field that their steps of potential leave between them. A shift away from the gap comes from the repetition, and a lone fault has none. Against 12 measured falls of an exciton's energy at stacking faults, HSE06's narrowing had a median error of 23% (0.03 eV). It was within 15% for six of seven faults in 4H-SiC and 78% too large for the (4,1) fault, and 31 to 52% too small in GaN, ZnO and GaAs. Other boundaries' levels weren't checked. Cells half as long again moved five narrowings by 0.02 eV (14%) on average, and more than doubled 3C-SiC's, which is polar.", "HSE06": {"perfect_gap_eV": 1.979, "narrowing_eV": 0.007, "last_filled_level": {"shift_eV": 0.021, "share_near_a_fault": 0.14, "k_in_the_plane": [0.0, 0.0]}, "first_empty_level": {"shift_eV": 0.014, "share_near_a_fault": 0.03, "k_in_the_plane": [0.5, 0.5]}}, "r2SCAN": {"perfect_gap_eV": 1.465, "narrowing_eV": 0.008, "last_filled_level": {"shift_eV": 0.021, "share_near_a_fault": 0.14, "k_in_the_plane": [0.0, 0.0]}, "first_empty_level": {"shift_eV": 0.013, "share_near_a_fault": 0.02, "k_in_the_plane": [0.5, 0.5]}}, "TASK": {"perfect_gap_eV": 1.712, "narrowing_eV": 0.016, "last_filled_level": {"shift_eV": 0.027, "share_near_a_fault": 0.14, "k_in_the_plane": [0.0, 0.0]}, "first_empty_level": {"shift_eV": 0.011, "share_near_a_fault": 0.03, "k_in_the_plane": [0.5, 0.5]}}, "agreement_on_the_narrowing": "A method is within 0.01 of zero, so the sign is unsure. They span 0.009, or 87% of their mean size."}, "rise_in_an_electron's_potential_energy_across_the_fault_towards_the_cation_face_eV": {"r2SCAN": 0.341, "HSE06": 0.342, "PBEsol": 0.33, "LDA": 0.332}, "at_the_fault_r2SCAN": {"energy_for_each_cell_of_the_plane_meV": 23.4, "area_of_that_cell_ang2": 8.22, "on_the_coarser_mesh_mJ_per_m2": 45.6, "expansion_along_the_normal_ang": 0.015, "layers_by_cubic_or_hexagonal_stacking": "ccccccccchhccccccccc", "nearest_inequivalent_atoms": [{"element": "C", "height_ang": -5.19, "stacking": "cubic", "neighbours_ang": "1 Si at 1.847, 3 Si at 1.875", "bader_charge_e": -2.92}, {"element": "Si", "height_ang": -4.6, "stacking": "cubic", "neighbours_ang": "1 C at 1.847, 3 C at 1.875", "bader_charge_e": 2.92}, {"element": "C", "height_ang": -2.75, "stacking": "cubic", "neighbours_ang": "1 Si at 1.847, 3 Si at 1.877", "bader_charge_e": -2.92}, {"element": "Si", "height_ang": -2.15, "stacking": "hexagonal", "neighbours_ang": "1 C at 1.851, 3 C at 1.877", "bader_charge_e": 2.92}, {"element": "C", "height_ang": -0.3, "stacking": "hexagonal", "neighbours_ang": "1 Si at 1.851, 3 Si at 1.876", "bader_charge_e": -2.92}, {"element": "Si", "height_ang": 0.3, "stacking": "hexagonal", "neighbours_ang": "1 C at 1.851, 3 C at 1.876", "bader_charge_e": 2.93}, {"element": "C", "height_ang": 2.15, "stacking": "hexagonal", "neighbours_ang": "1 Si at 1.851, 3 Si at 1.874", "bader_charge_e": -2.92}, {"element": "Si", "height_ang": 2.74, "stacking": "cubic", "neighbours_ang": "1 C at 1.846, 3 C at 1.874", "bader_charge_e": 2.93}, {"element": "C", "height_ang": 4.59, "stacking": "cubic", "neighbours_ang": "1 Si at 1.846, 3 Si at 1.875", "bader_charge_e": -2.92}, {"element": "Si", "height_ang": 5.18, "stacking": "cubic", "neighbours_ang": "1 C at 1.847, 3 C at 1.875", "bader_charge_e": 2.92}]}, "perfect_crystal_r2SCAN": {"space_group": "F-43m (216)", "unstrained_cell_to_which_the_indices_refer": {"a_ang": 4.356, "b_ang": 4.356, "c_ang": 4.356, "alpha": 90.0, "beta": 90.0, "gamma": 90.0}, "bulk_modulus_at_fixed_shape_and_sites_GPa": 227, "unstrained_gap_eV": 1.72, "stress_xx_yy_zz_GPa_tension_positive": [-1.9, -1.9, -18.4], "atoms": [{"element": "C", "neighbours_ang": "1 Si at 1.846, 3 Si at 1.875", "bader_charge_e": -2.92}, {"element": "Si", "neighbours_ang": "1 C at 1.846, 3 C at 1.875", "bader_charge_e": 2.92}]}, "structure_r2SCAN": {"space_group": "P3m1 (156)", "cell_ang": [[3.08, 0.0, 0.0], [1.54, 2.668, 0.0], [0.0, 0.0, 48.81]], "atoms_ang": ["Si 0.000 0.000 -0.008", "C 0.000 0.000 1.839", "Si 3.080 1.779 2.431", "C 3.080 1.779 4.278", "Si 1.540 0.889 4.871", "C 1.540 0.889 6.718", "Si 0.000 0.000 7.311", "C 0.000 0.000 9.158", "Si 3.080 1.779 9.750", "C 3.080 1.779 11.597", "Si 1.540 0.889 12.190", "C 1.540 0.889 14.037", "Si 0.000 0.000 14.629", "C 0.000 0.000 16.476", "Si 3.080 1.779 17.069", "C 3.080 1.779 18.916", "Si 1.540 0.889 19.509", "C 1.540 0.889 21.355", "Si 0.000 0.000 21.954", "C 0.000 0.000 23.805", "Si 1.540 0.889 24.402", "C 1.540 0.889 26.253", "Si 0.000 0.000 26.845", "C 0.000 0.000 28.691", "Si 3.080 1.779 29.284", "C 3.080 1.779 31.131", "Si 1.540 0.889 31.724", "C 1.540 0.889 33.571", "Si 0.000 0.000 34.164", "C 0.000 0.000 36.011", "Si 3.080 1.779 36.603", "C 3.080 1.779 38.450", "Si 1.540 0.889 39.043", "C 1.540 0.889 40.890", "Si 0.000 0.000 41.483", "C 0.000 0.000 43.330", "Si 3.080 1.779 43.922", "C 3.080 1.779 45.769", "Si 1.540 0.889 46.362", "C 1.540 0.889 48.209"]}, "run_times": ["r²SCAN relaxation of the perfect crystal, in the DFT code (2 atoms): 8 s on 8 vCPUs (AMD EPYC).", "r²SCAN relaxation of a fault, with single points of it and of the perfect crystal, in the DFT code (40 atoms): 228 s on 16 vCPUs (Intel Xeon).", "HSE06 single points on r²SCAN's structures, in the DFT code (40 atoms): 219 s on 16 vCPUs (AMD EPYC).", "PBEsol search for the perfect crystal's volume, in the DFT code (2 atoms): 3 s on 8 vCPUs (AMD EPYC).", "PBEsol single points on r²SCAN's structures, in the DFT code (40 atoms): 163 s on 16 vCPUs (Intel Xeon).", "LDA search for the perfect crystal's volume, in the DFT code (2 atoms): 4 s on 8 vCPUs (AMD EPYC).", "LDA single points on r²SCAN's structures, in the DFT code (40 atoms): 241 s on 16 vCPUs (Intel Xeon).", "TASK single points on r²SCAN's structures, in the DFT code (40 atoms): 232 s on 16 vCPUs (Intel Xeon)."]}